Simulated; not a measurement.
{"formula": "Cs2Al2Sb2O7", "space_group": "P-3m1", "property": "elastic stiffness", "method": {"name": "r²SCAN, from the stresses under strains of about 1% with the atoms relaxed, at 0 K", "program": "dft", "known_error": "In our tests of r²SCAN on semiconductors and insulators without moments, the bulk modulus was typically 6% from the measured one (167 crystals), and the shear modulus 4%, mostly too high (57)."}, "notes": ["The constants are the independent ones, in Voigt's notation, with x along a and y in the plane of a and b.", "The first three moduli are a polycrystal's, as Hill's means of Reuss's and Voigt's bounds, and they give the sound speeds and the Debye temperature. The hydrostatic bulk modulus is a single crystal's, in the limit of zero pressure. The minimum conductivity is Cahill's estimate of what vibrations alone would carry in the same solid fully disordered, at high temperature, and isn't the crystal's.", "An elastically stable crystal can still have unstable vibrations.", "The values leave out spin–orbit coupling.", "The remaining notes are on the crystal's structure and ground state.", "The gap in r²SCAN is typically 20 to 30% too narrow, by our tests."], "caution": "Some of these results are doubtful; see the notes after them.", "values": {"bulk_modulus_GPa": 45.7, "shear_modulus_GPa": 24.4, "young_modulus_GPa": 62.1, "poisson_ratio": 0.27, "elastically_stable": true, "elastic_constants_GPa": {"C11": 133, "C12": 51.8, "C13": 16.9, "C33": 45.6, "C44": 13.2, "C14": -3.5}, "density_g_per_cm3": 4.41, "hydrostatic_bulk_modulus_GPa": 37.7, "bulk_modulus_bounds_GPa": [37.7, 53.7], "shear_modulus_bounds_GPa": [20.2, 28.5], "universal_anisotropy_index": 2.5, "bulk_over_shear_modulus": 1.87, "young_moduli_along_x_y_z_GPa": [109, 109, 42.5], "linear_compressibilities_along_x_y_z_per_TPa": [3.65, 3.65, 19.2], "longitudinal_sound_speed_km_per_s": 4.21, "transverse_sound_speed_km_per_s": 2.35, "mean_sound_speed_km_per_s": 2.62, "debye_temperature_K": 289, "minimum_lattice_thermal_conductivity_W_per_m_K": 0.68}, "structure": {"cell": {"a": 5.726, "c": 8.96}, "sites": [["Cs", "2d", "1/3", "2/3", 0.4024], ["Al", "2c", 0, 0, 0.1906], ["Sb", "2d", "1/3", "2/3", 0.8546], ["O", "1a", 0, 0, 0], ["O", "6i", 0.1671, 0.8329, 0.7372]], "relaxed_in": "r²SCAN", "starting_structure": "a calculated one from the Materials Project"}, "ground_state": {"method": "r²SCAN", "program": "dft", "energy_above_hull_meV_per_atom": 0, "magnetic_order": "none"}, "notes_on_the_results": {"notes": ["The crystal is so anisotropic that its polycrystal's moduli are only a rough guide."]}, "run_times": {"this_property": ["r²SCAN relaxation in a fixed cell for the elastic constants, 3 runs (13 atoms, 100 k-points, 5 steps): 10 to 20 s each on 16 vCPUs, summing to 45 s.", "r²SCAN relaxation in a fixed cell for the elastic constants, 2 runs (13 atoms, 100 k-points): 16 s (2 steps) and 23 s (5 steps) on 4 vCPUs.", "Together these used 15 vCPU-minutes."]}}